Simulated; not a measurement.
{"formula": "Ca6GaN5", "space_group": "P6_3/mcm", "property": "point defect", "of": {"defect": "Si on Ga's site"}, "method": {"name": "r²SCAN supercell at one k-point, searched from several starting structures in PBEsol, corrected for its size, and set against HSE06's band edges", "program": "VASP 6.6.1, with our DFT code for the band edges and the permittivity, and pydefect 0.10.1 for the correction"}, "notes": ["Charges from +1 to −1 were calculated, in a supercell of 72 atoms whose images lie 10.9 Å apart. There, at one mean-value k-point, away from Γ, VASP relaxed ten defect structures with PBEsol, and then, with r²SCAN, the best at each charge that the defect held. A relaxation stops, often at its first step in the second functional, once it is predicted to gain under 4 meV more in the first or 8 meV in the second, and that gain is counted. One that runs out of steps may have up to 50 meV left. The size correction (after Kumagai and Oba) uses a static permittivity of 13.4 to 14.7 by axis.", "Only the nearest neighbours are listed, so longer bonds may be left out."], "caution": "Some of these results are doubtful; see the notes after them.", "structure": {"cell": {"a": 6.287, "c": 12.131}, "sites": [["Ca", "12k", 0.4099, 0, 0.1228], ["Ga", "2a", 0, 0, 0.25], ["N", "4d", "1/3", "2/3", 0], ["N", "6g", 0.7036, 0, 0.25]], "relaxed_in": "r²SCAN", "starting_structure": "a calculated one from the Materials Project"}, "values": {"host_band_gap_eV": 1.63, "stable_charges": [1, 0], "transition_levels": [{"charges": "+1/0", "above_valence_band_eV": 1.6, "below_conduction_band_eV": 0.03, "kind": "shallow donor"}], "formation_energy_with_fermi_level_at_valence_band_top_eV": {"+1": -1.26, "0": 0.34}, "formation_energy_with_fermi_level_in_mid_gap_eV": -0.45, "growth_for_these_energies": {"favours_the_defect": "most", "chemical_potentials_from_elements_at_0_K_eV": {"Si": -3.08, "Ga": -0.63}, "in_equilibrium_with": ["solid Ca₂N from the Materials Project", "solid Ca₅Ga₂N₄ from the Materials Project", "solid Ca₇SiN₆ from the Materials Project"]}}, "ground_state": {"method": "r²SCAN", "program": "our DFT code", "energy_above_hull_meV_per_atom": 0, "magnetic_order": "none"}, "notes_on_the_results": {"notes": ["Aligned by the mean electrostatic potential, HSE06's valence-band top lies 0.47 eV below r²SCAN's, and its conduction-band bottom 0.10 eV above r²SCAN's, whose gap is 1.06 eV with the supercell's settings. Unless it is said below, a deep level stays put while those edges move, so its depth changes by that edge's shift.", "The level (+1/0) is shallow: no deeper state of its electron was found by a search that began in PBEsol, and a hydrogen-like model with a calculated band mass of 0.39 free-electron masses binds it by roughly 0.026 eV.", "At a charge of +1, it has 3 N at 1.69 Å, where Ga had 3 N at 1.86 Å.", "At a charge of −1 the extra electrons spread widely from each of the search's usual starting structures that settled in PBEsol, whose conduction band lies too low. So four distorted starting structures were relaxed again at a k-point where that band lies 0.57 eV higher. None gave a settled structure with those electrons localised in the gap. A DX centre isn't ruled out.", "N₂ is taken as no richer than at 1000 K and 1 bar, and all else is at 0 K. With the Fermi level less than 1.26 eV above the valence-band top its energy is below zero, so it would form until it had pushed the Fermi level back.", "The remaining notes are on the crystal's structure and ground state.", "At its size, the gap in r²SCAN is typically 20 to 40% too narrow, by our tests, and can be under half the real one."], "on_the_method": {"known_error": "Twenty donors' levels were 0.15 eV from measured ones on average, but the seven deeper than 0.1 eV were 0.4 off and the worst 1.4; formation energies were 0.5 eV off for Schottky and Frenkel pairs, nearly all in halides, and a like calculation of neutral oxygen vacancies was 0.8 eV off."}}, "run_times": {"this_property": ["Our DFT code, r²SCAN single point (24 atoms, 32 k-points): 11 s on 4 vCPUs (AMD EPYC).", "Our DFT code, HSE06 single point with band energies (24 atoms, 75 k-points, bands at 1 k-point): 2.5 min on 16 vCPUs (AMD EPYC).", "Our DFT code, r²SCAN single point with band energies (24 atoms, 75 k-points, bands at 4 k-points): 15 s on 4 vCPUs (AMD EPYC).", "Our DFT code, r²SCAN DFPT Γ-point phonons, permittivity and Born charges with their ground state (24 atoms, 75 k-points, further k-points of its own for the field's response): 82 s on 16 vCPUs (AMD EPYC).", "pydefect, finite-size charge corrections, 9 runs: 2 to 3 s each on 4 vCPUs (AMD EPYC), summing to 21 s.", "Its runs, timed or not, include those on the perfect crystal, and any on an element, but not those behind its hull of competing phases."]}}